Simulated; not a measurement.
{"formula": "Ni2PtSi", "space_group": "I4/mcm", "property": "optical response and colour of a metal", "method": {"name": "r²SCAN", "program": "dft", "known_error": "In our tests on 21 metals, its reflectance near 633 nm missed the measured one by 4 percentage points in the median, but by 19 to 28 in copper, TiN and AuAl₂, and in an earlier test by 38 in VN."}, "notes": ["The spectrum is that of independent particles, without local fields or spin–orbit coupling. The free electrons' damping isn't calculated, but taken as 0.1 eV. The transitions between bands are smeared by 0.1 eV, and their lifetimes, which would smooth peaks and dips, are left out.", "A reflectance is a flat surface's at normal incidence, and the colour is that of its mirror reflection in daylight. They and ε are means over polarisations. The film is free-standing and has that mean ε, and the sunlight is AM1.5G. The sphere is far smaller than the wavelength, and a value for a range is a mean over photon energy.", "The lowest plasmon is taken as the first energy at which ε₁ rises through zero with an ε₂ under 2, or under 5 if that zero is sharp. The strongest peak of energy loss can lie far higher. Over 8 eV ε₁ often grazes zero, so the plasmon can be many eV wide, and another zero could have counted. Its energy hasn't been tested against measurement."], "values": {"unscreened_plasma_energy_of_free_electrons_eV": 2.59, "least_unscreened_plasma_energy_over_polarisations_eV": 2.04, "polarisation_of_plasmon_and_onset": "across c", "lowest_plasmon_eV": 18.61, "interband_onset_eV": null, "reflectance_percent": {"450 nm": 54, "550 nm": 60, "633 nm": 62, "650 nm": 61}, "permittivity_at_633_nm": {"ε1": -2.3, "ε2": 31}, "interband_ε2": {"0.5 eV": 59, "0.75 eV": 42, "1 eV": 46, "1.25 eV": 44, "1.5 eV": 36, "2 eV": 30, "3 eV": 13, "5 eV": 8.5}, "plasmonic_quality_−ε1/ε2_at_633_nm": 0.07, "colour_CIELAB": {"L*": 82, "a*": -1, "b*": 6, "C*": 6}, "sunlight_absorbed_by_an_opaque_piece_percent": 40, "daylight_through_a_10_nm_film_percent": 18, "width_of_hyperbolic_range_eV": 0.0, "absorption_of_a_small_sphere_in_water_um2_per_um3": {"400 to 700 nm": 14, "700 to 1350 nm": 3.6}, "mean_interband_ε2_from_800_to_2500_nm": 44}, "structure": {"cell": {"a": 5.056, "c": 7.481}, "sites": [["Ni", "8h", 0.1883, 0.6883, 0], ["Pt", "4a", 0, 0, 0.25], ["Si", "4b", 0, 0.5, 0.25]], "relaxed_in": "r²SCAN", "starting_structure": "a calculated one, made by putting other elements into a structure from the Materials Project or the Crystallography Open Database and relaxing it with the learned potential PET-OMat"}, "ground_state": {"method": "r²SCAN", "program": "dft", "energy_above_hull_meV_per_atom": 19, "magnetic_order": "none"}, "notes_on_the_results": {"notes": ["The free electrons' plasma energy is 2.59 eV (2.8 across c and 2.0 along c). The plasmon is given for light polarised across c, where the crystal conducts best. That polarisation's ε₁ first rises through zero at 0.63 eV, but with an ε₂ of 57 that is too damped to count as a plasmon. The lowest zero that is sharp, or has little loss, is the plasmon at 18.61 eV.", "For light polarised across c, the ε₂ of the transitions between bands is already over 1 at 0.3 eV, the lowest energy that is looked at, so no onset is given. A clear window, in which it stays under 1 just above the plasmon, is looked for only where the plasmon lies under 5 eV.", "At 633 nm, depending on the polarisation, it reflects 60% across c and 65% along c, a contrast of 5 points.", "The absorption of a small sphere of it in water has no strong, clear peak between 0.5 and 5 eV, but rises to 56 μm² per μm³ by 5 eV. The sphere's plasmon needs ε₁ near −3.5 and a small ε₂.", "From 7.36 eV to 8 eV, the highest that is looked at, ε₁ is negative for one polarisation and positive for another, and that is the widest of several such stretches. But to count as hyperbolic it has to be larger in size than ε₂ in both, and no such range is 0.05 eV wide. Within that stretch it comes nearest at 7.96 eV, where ε is −1.1 + 5.1i across c and 0.68 + 4.1i along c."]}, "run_times": {"this_property": ["r²SCAN single point with independent-particle optics (8 atoms, 600 k-points, 121 bands, k·p interpolation between the k-points): 89 s on 4 vCPUs (AMD EPYC)."]}}